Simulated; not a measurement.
{"formula": "SrSn2Cl6·5H2O", "space_group": "C2/c", "property": "point defect", "of": {"defect": "Sb on Sn's site"}, "method": {"name": "HSE06 supercell at one k-point, with the atoms held where r²SCAN+rVV10 left them after a search in PBEsol, and corrected for its size", "program": "VASP 6.6.1, with our DFT code for the band gap and the permittivities, and pydefect 0.10.1 for the correction"}, "notes": ["Charges from +1 to −3 were calculated, in a supercell of 96 atoms whose images lie 10.6 Å apart. There, at one mean-value k-point, away from Γ, VASP relaxed 20 defect structures with PBEsol, and then, with r²SCAN+rVV10, the best at each charge that the defect held. A relaxation stops, often at its first step in the second functional, once it is predicted to gain under 4 meV more in the first or 8 meV in the second, and that gain is counted. One that runs out of steps may have up to 50 meV left. The size correction (after Kumagai and Oba) uses a static permittivity of 9.8 to 15.2 by axis.", "Only the nearest neighbours are listed, so longer bonds may be left out.", "The remaining notes are on the crystal's structure and ground state.", "The gap in r²SCAN+rVV10 is typically 20 to 30% too narrow, by our tests."], "caution": "Some of these results are doubtful; see the notes after them.", "values": {"host_band_gap_eV": 4.82, "stable_charges": [1, -1, -2, -3], "transition_levels": [{"charges": "+1/-1", "above_valence_band_eV": 2.66, "below_conduction_band_eV": 2.16}, {"charges": "-1/-2", "above_valence_band_eV": 3.37, "below_conduction_band_eV": 1.45}, {"charges": "-2/-3", "above_valence_band_eV": 3.48, "below_conduction_band_eV": 1.34}]}, "structure": {"cell": {"a": 14.737, "b": 11.898, "c": 8.95, "beta": 115.77}, "sites": [["Sr", "4e", 0, 0.0076, 0.25], ["Sn", "8f", 0.1331, 0.3954, 0.9806], ["O", "4e", 0, 0.218, 0.25], ["O", "8f", 0.0757, 0.0911, 0.5627], ["O", "8f", 0.1822, 0.0737, 0.3152], ["H", "8f", 0.0573, 0.2673, 0.2741], ["H", "8f", 0.0567, 0.1702, 0.5439], ["H", "8f", 0.1489, 0.0936, 0.6241], ["H", "8f", 0.1861, 0.117, 0.2259], ["H", "8f", 0.2226, 0.1152, 0.4157], ["Cl", "8f", 0.0576, 0.3668, 0.5935], ["Cl", "8f", 0.1416, 0.1739, 0.9634], ["Cl", "8f", 0.1909, 0.3592, 0.3004]], "relaxed_in": "r²SCAN+rVV10", "starting_structure": "a calculated one from the Materials Project"}, "ground_state": {"method": "r²SCAN+rVV10", "program": "our DFT code", "energy_above_hull_meV_per_atom": 2, "magnetic_order": "none"}, "notes_on_the_results": {"notes": ["VASP then ran HSE06 on five of the defect's structures and on the perfect cell, with the atoms held. Those are the states that were stable in r²SCAN or might become so, and the hybrid hasn't tested any other charge. The valence-band top is the perfect cell's highest level, moved by r²SCAN's step from its k-point to the true top, and the gap of 4.8 eV is HSE06's by our DFT code. These values leave out spin–orbit coupling, which narrows the ground state's gap by 0.09 eV.", "As the Fermi level rises through the gap, the defect's charge goes from +1 to −1, then −2, then −3. (+1/−1) lies 2.66 eV above the valence-band top and 2.16 eV below the conduction-band bottom. It takes more than one electron at once (negative U), and there the charge 0 lies 0.18 eV higher. (−1/−2) lies 3.37 eV above the valence-band top and 1.45 eV below the conduction-band bottom. (−2/−3) lies 3.48 eV above the valence-band top and 1.34 eV below the conduction-band bottom.", "Counting from the valence-band top, the study from r²SCAN+rVV10's energies, in the same gap, has (+1/−1) at 2.59 eV; (−1/−2) at 3.31 eV; (−2/−3) at 3.44 eV.", "At a charge of +1, it has 5 Cl at 2.48 to 3.00 Å, where Sn had 4 Cl at 2.61 to 3.16 Å. At a charge of −1, it has 4 Cl at 2.55 to 3.00 Å and 1 Sn at 2.96 Å, where Sn had 4 Cl at 2.61 to 3.16 Å (of which 2 Cl are now 3.90 to 4.07 Å away), and lies 1.4 Å off the site, and one Sn atom has moved 1.0 Å off its site. At a charge of −2, with one unpaired electron and 80% of the atoms' spin on one Sb, it has 2 Cl at 2.48 to 3.20 Å and 1 Sn at 2.89 Å, where Sn had 4 Cl at 2.61 to 3.16 Å (of which 2 Cl are now 3.56 to 3.92 Å away), and lies 1.2 Å off the site, and 2 Cl atoms have moved 0.7 Å off their sites. At a charge of −3, it has 2 Cl at 2.56 to 3.09 Å and 1 Sn at 2.71 Å, where Sn had 4 Cl at 2.61 to 3.16 Å (of which 2 Cl are now 3.59 to 3.90 Å away), and lies 1.2 Å off the site, and one Cl atom has moved 0.9 Å off its site.", "The charge −2 is stable by only 0.05 eV, which is within this method's error, so it may not be stable at all. In the study in r²SCAN, the last electron at a charge of −2 and −3 is bound hardly more deeply, if at all, than one that traps itself in the perfect crystal, which gains 1.37 eV with its self-interaction avoided. So it may belong or pass to the host, and those charges may not be stable. HSE06 often makes so wide a gap too narrow, by a few tenths of an eV or, in the widest, by over 2 eV, so levels may lie further from one edge or both than is given, and one just inside the true gap may be missed."], "on_the_method": {"known_error": "Twenty donors' levels were 0.13 eV from measured ones on average, but the eight deeper than 0.1 eV were 0.3 off and the worst 1.2."}}, "run_times": {"this_property": ["Our DFT code, r²SCAN single point, 2 runs (48 atoms): 11 s (18 k-points) and 36 s (75 k-points) on 16 vCPUs.", "Our DFT code, r²SCAN single point with band energies, 3 runs (48 atoms, 18 k-points): from 26 s (bands at 45 k-points) to 37 s (bands at 75 k-points) on 16 vCPUs (AMD EPYC), summing to 93 s.", "Our DFT code, HSE06 single point with band energies (48 atoms, 12 k-points, bands at 4 k-points): 3.1 min on 32 vCPUs (AMD EPYC).", "Our DFT code, r²SCAN single point with band energies (48 atoms, 36 k-points, bands at 4 k-points): 13 s on 16 vCPUs (AMD EPYC).", "Our DFT code, r²SCAN DFPT Γ-point phonons, permittivity and Born charges with their ground state (48 atoms, 18 k-points, further k-points of its own for the field's response): 2.3 min on 16 vCPUs (AMD EPYC).", "pydefect, finite-size charge corrections, 28 runs: 2 to 4 s each on 4 vCPUs, summing to 74 s.", "Its runs, timed or not, include those on the perfect crystal, and the semilocal search for the defect's structures."]}}